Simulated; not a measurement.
{"formula": "Sr2CaO3", "space_group": "P-3m1", "property": "electric field gradients and quadrupole couplings", "method": {"name": "r²SCAN", "program": "dft", "known_error": "In our tests on 74 crystals, 83 quadrupole couplings of various elements lay typically 10% from the measured ones, and within 25% four times in five, though small ones can be far off."}, "notes": ["The gradients are for atoms at rest. Vzz is the tensor's principal value of largest size. A coupling is the size of eQVzz/h, for the isotope's tabulated quadrupole moment Q (Stone, IAEA, INDC(NDS)-0833, 2021). A site's number counts its element's sites in the structure's order.", "The remaining notes are on the crystal's structure and ground state.", "The gap in r²SCAN is typically 20 to 30% too narrow, by our tests."], "structure": {"cell": {"a": 3.561, "c": 8.746}, "sites": [["Sr", "2d", "1/3", "2/3", 0.327], ["Ca", "1a", 0, 0, 0], ["O", "1b", 0, 0, 0.5], ["O", "2d", "1/3", "2/3", 0.8459]], "relaxed_in": "r²SCAN", "starting_structure": "a calculated one from the Open Quantum Materials Database"}, "values": {"sites": {"Sr": {"Vzz_1e21_V_per_m2": -2.22, "asymmetry": 0.0, "isotope": "87Sr", "quadrupole_coupling_size_MHz": 16.4, "highest_NQR_line_MHz": 2.73}, "Ca": {"Vzz_1e21_V_per_m2": 1.42, "asymmetry": 0.0, "isotope": "43Ca", "quadrupole_coupling_size_MHz": 1.4, "highest_NQR_line_MHz": 0.3}, "O1": {"Vzz_1e21_V_per_m2": 0.28, "asymmetry": 0.0, "Vzz_axis": "along c", "isotope": "17O", "quadrupole_coupling_size_MHz": 0.171, "highest_NQR_line_MHz": 0.051}, "O2": {"Vzz_1e21_V_per_m2": -0.26, "asymmetry": 0.0, "Vzz_axis": "along c", "isotope": "17O", "quadrupole_coupling_size_MHz": 0.16, "highest_NQR_line_MHz": 0.048}}}, "ground_state": {"method": "r²SCAN", "program": "dft", "energy_above_hull_meV_per_atom": 25, "magnetic_order": "none"}, "notes_on_the_results": {"notes": ["By Löwdin's projections, O1's p orbital along the axis of Vzz holds 1.66 electrons, and the two across it 1.67 each on average; O2's p orbital along the axis of Vzz holds 1.68 electrons, and the two across it 1.68 each on average. These counts move charge from anions to cations, so they compare only between sites with like neighbours, and to about 0.03 electron. In our tests an imbalance of under 0.2 electron followed the gradient poorly."]}, "run_times": {"this_property": ["r²SCAN single point with electric field gradients (6 atoms, 540 k-points): 5 s on 4 vCPUs (AMD EPYC).", "r²SCAN single point (6 atoms, 540 k-points): 5 s on 4 vCPUs (AMD EPYC).", "Together these used 40 vCPU-seconds."]}}